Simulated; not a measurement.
{"formula": "Sn5W8O22", "space_group": "P6_3/m", "property": "relaxed structure and formation energy", "method": {"name": "r²SCAN+U (U = 3 eV on W)", "program": "dft", "known_error": "On oxides and halides with a U in our tests, it missed measured formation enthalpies by 0.03 eV per atom and volumes by 1% on average. Its competing phases and elements may have used any of our builds. Put on one zero, their energies agreed within 0.13 meV per atom in nine of ten, but about one magnetic run in fifty ended in another state."}, "notes": ["A learned potential took the relaxation's first steps, and DFT finished it. No distortion of lower symmetry was looked for, except any that an order of spins or orbitals brings, so the crystal may be unstable against one.", "The values with spin–orbit coupling rest on a further run, with no atom moved. All the others leave it out.", "The hull is built from a list of measured and predicted phases of these elements, in the same method. Most of those were relaxed by a learned potential and then loosely by DFT, which in a few left the potential's cell as it was.", "The energies of the metals with a U, and of O₂, F₂ and Cl₂, each have a shift that is fitted to measured formation enthalpies.", "A label such as Sn1 counts that element's sites, in the structure's order.", "The formation energy is relative to grey Sn, W's fitted energy and O₂'s fitted energy.", "Our list of phases has no other structure of this formula, so none was compared.", "The formation energy isn't corrected for spin–orbit coupling.", "In our tests on oxides, the gap in r²SCAN with a U missed measured ones by 0.5 eV on average, and was about as often too wide as too narrow."], "caution": "Some of these results are doubtful; see the notes after them.", "values": {"formation_energy_eV_per_atom": -1.842, "energy_above_hull_meV_per_atom": 27, "band_gap_eV": 1.79, "gap_is_direct": false, "least_direct_gap_eV": 1.8, "density_g_per_cm3": 8.3, "volume_Å3_per_atom": 13.81, "magnetic_order": "none", "band_gap_with_spin_orbit_eV": 1.7, "least_direct_gap_with_spin_orbit_eV": 1.7, "dimensions_of_bonding": 3, "is_polar": false, "nearest_neighbours_Å": {"W–O": 1.81, "Sn–O": 2.1}, "neighbours": {"Sn1": "3 O at 2.16 Å [SnO₃ trigonal pyramid]", "Sn2": "4 O (1 at 2.10, 1 at 2.14 and 2 at 2.43 Å, the nearest two 97° apart) [SnO₄, all to one side, with angles of 78, 86, 97 and 154°]", "W1": "6 O (3 at 1.81 and 3 at 2.07 Å) [WO₆ octahedron, uneven bonds, angles 74 to 100°]", "W2": "5 O at 1.96 to 2.06 Å and 4 W (2 at 2.69 and 2 at 2.72 Å) [WO₅ square pyramid]", "O1": "3 Sn at 2.10 Å", "O2 and O5": "2 W at 2.00 to 2.07 Å and 1 Sn at 2.14 to 2.16 Å", "O3": "2 W at 1.96 and 1.99 Å (86° apart) and 1 Sn at 2.43 Å", "O4": "2 W at 1.81 and 2.06 Å (140° apart)"}, "shortest_distances_of_other_pairs_Å": {"Sn–W": 3.52, "Sn–Sn": 3.65}, "lowest_mixture_of_other_formulas": [{"formula": "WO2", "space_group": "P4_2/mnm", "share_of_atoms": 0.686, "formation_energy_eV_per_atom": -1.988, "structure_is_from": "the Materials Project"}, {"formula": "SnO2", "space_group": "P4_2/mnm", "share_of_atoms": 0.257, "formation_energy_eV_per_atom": -1.968, "structure_is_from": "the Materials Project"}, {"formula": "Sn", "share_of_atoms": 0.057}], "energy_above_that_mixture_meV_per_atom": 27}, "structure": {"cell": {"a": 7.739, "c": 18.633}, "sites": [["Sn", "4f", "1/3", "2/3", 0.0682], ["Sn", "6h", 0.1156, 0.3107, 0.25], ["W", "4f", "1/3", "2/3", 0.6701], ["W", "12i", 0.056, 0.2226, 0.56], ["O", "2a", 0, 0, 0.25], ["O", "6h", 0.4662, 0.1658, 0.25], ["O", "12i", 0.0566, 0.2338, 0.1226], ["O", "12i", 0.1221, 0.4645, 0.6245], ["O", "12i", 0.134, 0.72, 0.003]], "relaxed_in": "r²SCAN+U (U = 3 eV on W)", "before_relaxation": {"source": "a calculated one from the Open Quantum Materials Database", "space_group": "P6_3/m", "cell": {"a": 7.665, "c": 18.626}, "sites": [["Sn", "4f", "1/3", "2/3", 0.0733], ["Sn", "6h", 0.1281, 0.3178, 0.25], ["W", "4f", "1/3", "2/3", 0.6708], ["W", "12i", 0.0568, 0.2255, 0.5601], ["O", "2a", 0, 0, 0.25], ["O", "6h", 0.4608, 0.1633, 0.25], ["O", "12i", 0.0581, 0.239, 0.1233], ["O", "12i", 0.1121, 0.4668, 0.6251], ["O", "12i", 0.1337, 0.7155, 0.0027]]}}, "notes_on_the_results": {"notes": ["Through its 3 O, Sn1 shares corners with 6 W. Through its 4 O, Sn2 shares corners with 2 Sn (Sn–O–Sn 120°) and 6 W. Through its 6 O, W1 shares a face with 1 W, and corners with 3 Sn and 3 W (W–O–W 140°). Through its 5 O, W2 shares corners with 4 Sn and 5 W (W–O–W 85 to 140°).", "The relaxed crystal is itself among the listed phases, one from the Materials Project, and the Materials Project or the COD lists a sample in its space group.", "No moments survive from a start with parallel spins.", "Occupations of the d shells' natural orbitals, out of 1 for each spin, with U = 3 eV on W: W1, 0.39 × 2, 0.34 × 2, 0.33 in both spins; W2, 0.53, 0.52, 0.39, 0.35, 0.28 in both spins.", "The band gap is indirect, from M to Γ. The least direct gap lies at M.", "A U works against bonds between atoms of Mo or W, and favours moments in their place. In our tests on real crystals that kept such bonds, the U raised the energies above the hull of four oxides of the type A₂Mo₃O₈ by 90 to 125 meV per atom, but those of two other oxides by under 40. There are such bonds in this crystal, whose energy above the hull may therefore be much too high, unless the competing phases have them too."]}, "run_times": {"relaxation_and_ground_state": ["The learned potential PET-MAD, first guess at the structure, which DFT may not use (70 atoms): 16 s on 4 vCPUs (AMD EPYC).", "r²SCAN+U single point, 2 runs (70 atoms, 18 k-points): 45 s and 2.4 min (spin-polarised) on 4 vCPUs (Intel Xeon).", "r²SCAN+U single point (70 atoms, 50 k-points): 27 s on 16 vCPUs (AMD EPYC).", "r²SCAN+U relaxation (70 atoms, 18 k-points, 8 steps): 56 s on 16 vCPUs (AMD EPYC).", "r²SCAN+U single point with band energies, 2 runs (70 atoms, 50 k-points): 45 s (bands at 25 k-points) and 1.7 min (bands at 39 k-points) on 16 vCPUs.", "r²SCAN+U+SOC single point with band energies (70 atoms, 18 k-points, bands at 9 k-points): 44 s on one H100 GPU.", "Together these used 75 vCPU-minutes and 44 s of an H100."]}}